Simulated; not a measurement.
{"formula": "Bi2O2BrCl", "space_group": "P4mm", "property": "band gap", "method": {"name": "HSE06, without phonons or spin–orbit coupling, but for the values that name the coupling", "program": "dft", "known_error": "In our tests on 56 compounds of Tl, Pb or Bi, HSE06 without spin–orbit coupling missed the measured gap by 0.5 eV on average, and was usually too wide."}, "notes": ["HSE06's band edges were sought on its k-mesh, at points where the ground state's bands lie at or near their edges, and where its own levels pointed to a narrower gap. So a place that symmetry doesn't fix is usually taken from those bands, and is only rough.", "The change that spin–orbit coupling makes to the gap is from HSE06 made self-consistent with it.", "In our tests on 16 gaps under 4 eV, HSE06 with the coupling was 0.2 eV narrower than measured on average, and it can be 1 eV narrower in an ionic crystal.", "Coordinates of k are in the reciprocal axes of the conventional cell."], "structure": {"cell": {"a": 3.902, "c": 7.766}, "sites": [["Bi", "1a", 0, 0, 0], ["Bi", "1b", 0.5, 0.5, 0.3218], ["O", "2c", 0.5, 0, 0.1616], ["Br", "1a", 0, 0, 0.5224], ["Cl", "1b", 0.5, 0.5, 0.8298]], "relaxed_in": "r²SCAN+rVV10", "starting_structure": "a calculated one from the Materials Project"}, "values": {"band_gap_eV": 3.28, "gap_type": "indirect", "valence_top_at": "near k = (0.42, 0, 0.5)", "conduction_bottom_at": "Z", "least_direct_gap_eV": 3.67, "least_direct_gap_at": "Z", "band_gap_with_spin_orbit_eV": 2.9, "least_direct_gap_with_spin_orbit_eV": 3.26}, "ground_state": {"method": "r²SCAN+rVV10", "program": "dft", "energy_above_hull_meV_per_atom": 2, "band_gap_eV": 2.72, "band_gap_with_spin_orbit_eV": 2.35, "magnetic_order": "none"}, "run_times": {"this_property": ["HSE06 single point with band energies, 2 runs (6 atoms): 7 s (64 k-points, bands at 1 k-point) and 10 s (75 k-points, bands at 2 k-points) on 16 vCPUs (AMD EPYC).", "HSE06+SOC single point with band energies (6 atoms, 75 k-points, bands at 2 k-points): 33 s on 16 vCPUs (AMD EPYC).", "Together these used 13 vCPU-minutes."]}}